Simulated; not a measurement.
{"formula": "LiCoN", "space_group": "Pnma", "property": "band gap", "method": {"name": "HSE06, without phonons or spin–orbit coupling", "program": "dft", "known_error": "In our tests on 44 magnetic insulators of 3d metals, HSE06 missed the measured gap, mostly an edge of absorption, by 0.7 eV on average, and was usually too wide."}, "notes": ["Whether the gap is direct is judged in the zone of the magnetic cell, which is twice as large as the crystal's primitive cell and folds its bands.", "HSE06 can open a false gap in a magnetic chalcogenide, pnictide or intermetallic compound of V, Cr, Fe, Co or Ni that is really a metal, or make a real gap far too wide: in one of our tests three times the measured one.", "The remaining notes are on the crystal's structure and ground state.", "r²SCAN can choose the wrong magnetic order, or give one to a crystal that really has none.", "r²SCAN puts the magnetic metals Cr, Fe and Co too low in energy beside many of their compounds, so this crystal's energy above the hull may be too high."], "caution": "The crystal's structure or ground state is in some doubt; see the notes after the results.", "structure": {"cell": {"a": 9.968, "b": 2.849, "c": 4.255}, "sites": [["Li", "4c", 0.0515, 0.25, 0.202], ["Co", "4c", 0.2181, 0.25, 0.7335], ["N", "4c", 0.358, 0.25, 0.439]], "relaxed_in": "r²SCAN", "starting_structure": "a calculated one from the Materials Project"}, "values": {"band_gap_eV": 1.11, "gap_type": "indirect", "least_direct_gap_eV": 1.23}, "ground_state": {"method": "r²SCAN", "program": "dft", "energy_above_hull_meV_per_atom": 14, "band_gap_eV": 0.21, "magnetic_order": "antiferromagnetic"}, "notes_on_the_results": {"notes": ["The remaining notes are on the crystal's structure and ground state.", "In its magnetic order, a distortion strains the crystal by up to 0.5% and shifts atoms by up to 0.02 Å, which is averaged out in the structure that is given.", "Calculated moments can open a gap as narrow as this crystal's in one that is really a metal, as r²SCAN's do in TaSe₂, though a real gap may also be wider."]}, "run_times": {"this_property": ["HSE06 single point with band energies (24 atoms, 32 k-points, bands at 8 k-points, spin-polarised): 76 s on 16 vCPUs (AMD EPYC)."]}}